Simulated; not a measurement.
{"material": "Pm-3m VRh₃(100) on Pm-3n Nb₃Au(100)", "family": "joints between two conductors", "design": {"substrate": "Nb3Au", "film": "VRh3", "fit": 1}, "method": "One abrupt interface between two stoichiometric slabs in vacuum, at 0 K, with the film strained to the substrate. Indices are on the axes of each space group's standard setting. Each crystal was relaxed beforehand in r²SCAN+rVV10 in VASP. The learned potential PET-MAD ranked its faces and endings, and with D3 chose the arrangement, and but for magnetic metals and some other magnets set the film's thinning and inner displacements and each slab's far face, which DFT holds as they are. r²SCAN+rVV10 in our DFT code (PAW, 480 eV, dipole correction) relaxed up to 6 Å on each side of the interface, and the same atoms of each slab alone, for up to three pairs of endings. The values are those of the pair with the highest work of separation less the cost of its two cuts, which is the potential's less what the bare slabs gain in DFT.", "check_against_measurements": {"summary": "The works were compared with published values for 30 pairs. The 6 pairs of solid elements, whose values rest on estimated surface energies, were 0.27 J/m² off (root mean square), but the 24 of a metal on a carbide, nitride or boride, mostly measured as liquid drops and then raised by 28% (the median by which the solid metals' calculated surface energies exceed their liquids' measured surface tensions), were 1.3 J/m² too high on average, and their differences hardly beat predicting none (1.15 against 1.26 J/m²). The work functions of 41 faces, nearly all of elements, were 0.31 eV off, and 0.11 eV too low on average. Works between other compounds, and the distance, are unchecked. About a fifth of the library was added after this comparison: most of its magnets, ordered alloys and semimetals, every crystal of over 24 atoms, and those with Pr, Nd or a noble gas.", "properties": {"work of separation": {"bar": "missed, with an error in a change of 1.18 J/m², against a bar of 0.45 and 1.44 for predicting no change", "least_change_taken_as_resolved": "1.45 J/m²"}, "contact potential": {"bar": "missed, with an error in a change of 0.41 eV, against a bar of 0.30 and 0.82 for predicting no change", "least_change_taken_as_resolved": "0.45 eV"}}}, "warnings": ["Nothing tests how far the two crystals would react in time, or whether this interface could be grown. Other faces, endings or oxygen contents can give very different values."], "substrate": {"formula": "Nb3Au", "space_group": "Pm-3n", "lattice_lengths_A": [5.203, 5.203, 5.203], "face": "(100)", "cells_in_the_ending": 1, "outer_planes_before_relaxing": "Nb₂Au, Nb at 1.3 Å, Nb₂Au at 2.6 Å", "on_the_relaxed_bare_face": "each element's outermost atom lies at a depth of 0.0 Å for Au and 0.1 Å for Nb", "bare_work_function_eV": 4.55}, "film": {"formula": "VRh3", "space_group": "Pm-3m", "lattice_lengths_A": [3.769, 3.769, 3.769], "face": "(100)", "cells_in_the_ending": 1, "outer_planes_before_relaxing": "VRh, Rh₂ at 1.9 Å", "on_the_relaxed_bare_face": "each element's outermost atom lies at a depth of 0.0 Å for Rh and 0.2 Å for V", "note": "The lattice lengths are the unstrained crystal's, and the bare levels the strained film's.", "bare_work_function_eV": 5.06}, "fit": "2 cells of VRh₃(100) on 1 of Nb₃Au(100), with [01-1] along [010], in 27.1 Å² and 52 atoms; the film is strained by −2.4% and −2.4% in the plane and +2.1% along its normal", "values": {"work_of_separation_J_per_m2": 5.18, "shortest_distance_across_A": 2.56, "contact_potential_eV": 0.51}, "standard_errors": {}, "definitions": {"work_of_separation_J_per_m2": "The energy to part the interface into two relaxed slabs, with the film still strained.", "shortest_distance_across_A": "The shortest distance between an atom of the substrate and one of the film.", "contact_potential_eV": "The film's work function less the substrate's, on the bare faces that join."}, "search": ["the learned potential PET-MAD, with D3's dispersion, relaxed 32 placings of 4 pairs of endings, and has a work of separation of 5.45 J/m² for this one", "Nb₃Au ends, before relaxing and in one cell of its face, in Nb₂Au, Nb at 1.3 Å, Nb₂Au at 2.6 Å", "VRh₃ ends, before relaxing and in one cell of its face, in VRh, Rh₂ at 1.9 Å"], "other_endings": ["in the same DFT with VRh₃ ending in Rh₂, VRh at 1.9 Å, which ranks 0.20 J/m² behind: contact potential +0.13 eV and work of separation 4.97 J/m², with a bare work function of 4.68 eV for VRh₃ and Rh–Nb nearest across (its joined cell's furthest atom, of Au, moved 0.20 Å)", "in the same DFT with Nb₃Au ending in Nb, Nb₂Au at 1.3 Å, Nb at 2.6 Å, which ranks 0.45 J/m² behind: contact potential +1.19 eV and work of separation 4.74 J/m², with a bare work function of 3.87 eV for Nb₃Au and V–Nb nearest across (its joined cell's furthest atom, of Nb, moved 0.34 Å)"], "bonding": "shortest distance across 2.56 Å (Rh–Nb, the film's atom first); contacts within 1.17 times their covalent radii and 0.7 Å of both atoms' shortest: Rh–Nb 18.5 per nm² at 2.56–3.25 Å, V–Au 7.4 per nm² at 2.61–3.16 Å, Rh–Au 7.4 per nm² at 2.66–3.00 Å, V–Nb 14.8 per nm² at 2.69–3.29 Å", "structure": {"cell_A": [[5.203, 0.0, 0.0], [0.0, 5.203, 0.0], [0.0, 0.0, 40.32]], "symbols": "Nb Nb Nb Au Nb Nb Nb Au Nb Nb Nb Au Nb Nb Nb Au Nb Nb Nb Au Rh Rh V Rh Rh Rh V Rh Rh Rh V Rh Rh Rh V Rh Rh Rh V Rh Rh Rh V Rh Rh Rh V Rh Rh Rh V Rh", "substrate_atoms": 20, "positions_from_the_learned_potential_A": [[5.19, 2.58, 6.74], [2.6, 1.33, 7.96], [2.61, 3.86, 7.96], [0.01, 5.18, 7.78], [0.0, 2.59, 9.17], [1.3, 5.2, 10.45], [3.9, 5.2, 10.45], [2.6, 2.59, 10.51], [0.0, 2.6, 11.78], [2.6, 1.3, 13.08], [2.6, 3.9, 13.08], [0.0, 0.0, 13.08], [5.19, 2.61, 14.46], [1.27, 0.0, 15.66], [3.88, 5.19, 15.63], [2.58, 2.59, 15.64], [5.14, 2.71, 17.19], [2.6, 1.26, 18.12], [2.6, 3.84, 18.16], [0.02, 0.15, 18.18], [5.05, 0.95, 33.58], [2.45, 0.95, 33.57], [3.75, 2.26, 31.82], [3.75, 4.86, 31.75], [5.05, 0.95, 29.83], [2.44, 0.95, 29.83], [3.75, 2.26, 27.94], [3.75, 4.86, 27.94], [5.05, 0.95, 26.02], [2.45, 0.95, 26.02], [3.74, 2.26, 24.18], [3.74, 4.86, 24.1], [5.06, 0.97, 22.19], [2.44, 0.97, 22.17], [3.93, 2.27, 20.24], [3.66, 4.85, 20.3], [2.45, 3.55, 33.58], [5.05, 3.56, 33.57], [1.15, 4.86, 31.82], [1.14, 2.25, 31.75], [2.45, 3.56, 29.83], [5.05, 3.56, 29.83], [1.14, 4.86, 27.94], [1.14, 2.26, 27.94], [2.45, 3.56, 26.02], [5.05, 3.56, 26.02], [1.16, 4.86, 24.11], [1.15, 2.25, 24.11], [2.44, 3.54, 22.18], [5.04, 3.55, 22.2], [1.12, 4.84, 20.48], [1.18, 2.28, 20.11]], "relaxed_positions_A": [[5.19, 2.58, 6.74], [2.6, 1.33, 7.96], [2.61, 3.86, 7.96], [0.01, 5.18, 7.78], [0.0, 2.59, 9.17], [1.3, 5.2, 10.45], [3.9, 5.2, 10.45], [2.6, 2.59, 10.51], [0.0, 2.6, 11.78], [2.6, 1.3, 13.08], [2.6, 3.9, 13.08], [0.0, 0.0, 13.08], [5.18, 2.62, 14.44], [1.27, 0.06, 15.68], [3.88, 5.23, 15.63], [2.56, 2.63, 15.65], [5.12, 2.7, 17.17], [2.6, 1.26, 18.13], [2.6, 3.84, 18.21], [-0.0, 0.16, 18.21], [5.06, 0.86, 33.61], [2.46, 0.86, 33.61], [3.76, 2.16, 31.85], [3.76, 4.76, 31.78], [5.06, 0.86, 29.86], [2.46, 0.86, 29.86], [3.76, 2.16, 27.97], [3.76, 4.76, 27.97], [5.06, 0.86, 26.05], [2.46, 0.86, 26.05], [3.75, 2.16, 24.19], [3.75, 4.76, 24.13], [5.08, 0.87, 22.23], [2.46, 0.87, 22.17], [3.91, 2.15, 20.3], [3.71, 4.75, 20.33], [2.46, 3.46, 33.61], [5.06, 3.46, 33.61], [1.16, 4.76, 31.85], [1.16, 2.16, 31.78], [2.46, 3.46, 29.86], [5.06, 3.46, 29.86], [1.16, 4.76, 27.97], [1.16, 2.16, 27.97], [2.46, 3.46, 26.05], [5.06, 3.46, 26.05], [1.17, 4.76, 24.12], [1.16, 2.16, 24.14], [2.44, 3.44, 22.19], [5.05, 3.45, 22.24], [1.12, 4.69, 20.47], [1.16, 2.16, 20.13]], "largest_force_eV_per_A": 0.034}, "run_times": ["structure search with the learned potential PET-MAD and D3 (52 atoms): 199 s on 16 vCPUs (AMD EPYC).", "r²SCAN+rVV10 relaxation of a slab in our DFT code, 7 runs (20 to 52 atoms): 45 to 191 s each on 16 vCPUs (AMD EPYC, Intel Xeon).", "r²SCAN+rVV10 single point of a slab in our DFT code, 7 runs (20 to 52 atoms): 14 to 266 s each on 16 vCPUs (AMD EPYC, Intel Xeon)."]}